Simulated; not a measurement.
{"formula": "K2NaCrO4", "space_group": "I-4", "property": "magnetic ground state among collinear orders", "method": {"name": "r²SCAN+U (U = 1 eV on Cr)", "program": "dft", "known_error": "On oxides and halides with a U in our tests, it told rightly whether a magnet has a net moment or is an antiferromagnet in 158 of 184, missed measured ordered moments by 0.3 μB on average, and gave an order to 10 of 11 that really have none. Its competing phases and elements may have used any of our builds. Put on one zero, their energies agreed within 0.13 meV per atom in nine of ten, but about one magnetic run in fifty ended in another state."}, "notes": ["The moments are spins alone, and a site's is that within a sphere whose radius is about 0.4 of its atom's shortest bond."], "caution": "Some of these results are doubtful; see the notes after them.", "structure": {"cell": {"a": 6.045, "c": 7.152}, "sites": [["K", "2a", 0, 0, 0], ["K", "2c", 0, 0.5, 0.25], ["Na", "2b", 0, 0, 0.5], ["Cr", "2d", 0, 0.5, 0.75], ["O", "8g", 0.1431, 0.3097, 0.6222]], "relaxed_in": "r²SCAN+U (U = 1 eV on Cr)", "starting_structure": "a calculated one from the Alexandria database"}, "values": {"magnetic_order": "antiferromagnetic", "kind_of_order_is_decided_in_this_method": false, "net_moment_μB_per_formula_unit": 0.0, "site_moments_μB": {"Cr": [0.77, -0.77]}, "list_of_orders": [{"order": "the ground state's order (spins opposed in half of the Cr–Cr pairs at 5.57 Å, all at 6.05 Å and none at 7.15 Å)", "energy_meV_per_magnetic_atom": -0.7}, {"order": "spins opposed in half of the Cr–Cr pairs at 5.57 Å, all at 6.05 Å and all at 7.15 Å", "energy_meV_per_magnetic_atom": -0.7}, {"order": "spins opposed in all of the Cr–Cr pairs at 5.57 Å, none at 6.05 Å and none at 7.15 Å", "energy_meV_per_magnetic_atom": -0.7}, {"order": "spins opposed in half of the Cr–Cr pairs at 5.57 Å, half at 6.05 Å and all at 7.15 Å", "energy_meV_per_magnetic_atom": -0.6}, {"order": "parallel spins", "energy_meV_per_magnetic_atom": 0}]}, "ground_state": {"method": "r²SCAN+U", "program": "dft", "energy_above_hull_meV_per_atom": 25}, "notes_on_the_results": {"notes": ["By their coarse meshes of k-points, the list's energies can be several meV off.", "The lowest orders that were compared lie within 1 meV per magnetic atom of each other, so in this method the crystal would order only below about 10 K, if at all, unless other pairs of spins couple more strongly.", "The magnetic order is undecided, since the lowest states are too close to rank with confidence. One of them has a net moment of 1.0 μB per formula unit, and the values are for another. Spins are opposed in half of the Cr–Cr pairs at 5.57 Å and in all at 6.05 Å. The spins form alternating (110) layers, 4.3 Å apart.", "This is the lowest state found from seven collinear starts. The list's distances and energies, per Cr, are from rougher runs with fewer k-points, on the structure relaxed from parallel spins. With the full k-points, and relaxed only where that promised a gain, this state lies 0.7 meV per Cr below parallel spins. Relaxing this order promised next to no gain, so its structure is the one to which the parallel start relaxed. The gap depends on the order: in r²SCAN+U and on the same k-points, another state, with a net moment of 1.0 μB per formula unit, has a gap that is 0.16 eV narrower. The list leaves out further states, from −0.3 up.", "The electrons with a U may settle in several states, and this is the lowest that a search found in this cell.", "In our tests on oxides of tetravalent or pentavalent Cr, so narrow a gap in r²SCAN with a U was typically a quarter of HSE06's. So it may be several times too narrow, though the only one that we could set against measurement was too wide."]}}